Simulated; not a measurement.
{"formula": "Sc6ZrSe8", "space_group": "Fm-3m", "property": "Bader charges", "method": {"name": "r²SCAN, with Bader's analysis of the density", "program": "our DFT code", "known_error": "In our tests on over 100 crystals, our DFT code's and VASP's mean charges of an element differed by 0.01 e in the median, and by about 0.3 e at most, in perchlorates, where our DFT code's match a calculation with all the electrons."}, "notes": ["Sites are numbered by element in the order of the structure's list, and are given only where an element's atoms differ by 0.05 e or more.", "A Bader charge is not an oxidation state: in a salt it's usually smaller, and in an alloy it also counts how the atoms share the space.", "Our own script averages the atoms' charges, and gives any maximum of the density on a bond between two like atoms of a non-metal or metalloid to those atoms.", "Electrons between the atoms, as in an electride, count as an atom's unless the density has a maximum there."], "caution": "The crystal's structure or ground state is in some doubt; see the notes after the results.", "structure": {"cell": {"a": 10.856}, "sites": [["Sc", "24d", 0, 0.25, 0.25], ["Zr", "4a", 0, 0, 0], ["Se", "8c", 0.25, 0.25, 0.25], ["Se", "24e", 0.2549, 0, 0]], "relaxed_in": "r²SCAN", "starting_structure": "a calculated one from the Alexandria database"}, "values": {"mean_charges_e": {"Sc": 1.63, "Zr": 1.69, "Se": -1.44}, "charges_of_unlike_sites_e": {"Se1": -1.53, "Se2": -1.4}, "mean_basin_volumes_Å3": {"Sc": 11.3, "Zr": 15.0, "Se": 29.7}}, "ground_state": {"method": "r²SCAN", "program": "our DFT code", "energy_above_hull_meV_per_atom": 47, "magnetic_order": "antiferromagnetic"}, "notes_on_the_results": {"notes": ["The remaining notes are on the crystal's structure and ground state.", "Only some starts reach its moments, and DFT often gives such a metal moments that the real one lacks, so this one's may not be real."]}, "run_times": {"this_property": ["Our DFT code, r²SCAN single point with Bader charges (30 atoms, 216 k-points, spin-polarised): 2.9 min on 16 vCPUs (Intel Xeon)."]}}